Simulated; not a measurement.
{"formula": "ZrNb2Pd9", "space_group": "I4/mmm", "property": "optical response and colour of a metal", "method": {"name": "r²SCAN", "program": "dft", "known_error": "In our tests on 21 metals, its reflectance near 633 nm missed the measured one by 4 percentage points in the median, but by 19 to 28 in copper, TiN and AuAl₂, and in an earlier test by 38 in VN."}, "notes": ["The spectrum is that of independent particles, without local fields or spin–orbit coupling. The free electrons' damping isn't calculated, but taken as 0.1 eV. The transitions between bands are smeared by 0.1 eV, and their lifetimes, which would smooth peaks and dips, are left out.", "A reflectance is a flat surface's at normal incidence, and the colour is that of its mirror reflection in daylight. They and ε are means over polarisations. The film is free-standing and has that mean ε, and the sunlight is AM1.5G. The sphere is far smaller than the wavelength, and a value for a range is a mean over photon energy.", "The lowest plasmon is taken as the first energy at which ε₁ rises through zero with an ε₂ under 2, or under 5 if that zero is sharp. The strongest peak of energy loss can lie far higher. Over 8 eV ε₁ often grazes zero, so the plasmon can be many eV wide, and another zero could have counted. Its energy hasn't been tested against measurement."], "values": {"unscreened_plasma_energy_of_free_electrons_eV": 4.09, "least_unscreened_plasma_energy_over_polarisations_eV": 2.73, "polarisation_of_plasmon_and_onset": "across c", "lowest_plasmon_eV": 9.57, "interband_onset_eV": null, "reflectance_percent": {"450 nm": 59, "550 nm": 54, "633 nm": 54, "650 nm": 54}, "permittivity_at_633_nm": {"ε1": 15, "ε2": 28}, "interband_ε2": {"0.5 eV": 15, "0.75 eV": 13, "1 eV": 19, "1.25 eV": 23, "1.5 eV": 25, "2 eV": 27, "3 eV": 34, "5 eV": 8.4}, "colour_CIELAB": {"L*": 79, "a*": 1, "b*": -4, "C*": 5}, "sunlight_absorbed_by_an_opaque_piece_percent": 45, "daylight_through_a_10_nm_film_percent": 14, "width_of_hyperbolic_range_eV": 0.0, "absorption_of_a_small_sphere_in_water_um2_per_um3": {"400 to 700 nm": 6.8, "700 to 1350 nm": 3.3}, "mean_interband_ε2_from_800_to_2500_nm": 19}, "structure": {"cell": {"a": 3.928, "c": 24.176}, "sites": [["Zr", "2a", 0, 0, 0], ["Nb", "4e", 0, 0, 0.3331], ["Pd", "2b", 0, 0, 0.5], ["Pd", "4d", 0, 0.5, 0.25], ["Pd", "4e", 0, 0, 0.1683], ["Pd", "8g", 0, 0.5, 0.0864]], "relaxed_in": "r²SCAN", "starting_structure": "a calculated one from the Materials Project"}, "ground_state": {"method": "r²SCAN", "program": "dft", "energy_above_hull_meV_per_atom": 17, "magnetic_order": "none"}, "notes_on_the_results": {"notes": ["The free electrons' plasma energy is 4.09 eV (4.6 across c and 2.7 along c). The plasmon is given for light polarised across c, where the crystal conducts best. That polarisation's ε₁ first rises through zero at 0.77 eV, but with an ε₂ of 18 that is too damped to count as a plasmon. The lowest zero that is sharp, or has little loss, is the plasmon at 9.57 eV.", "Up to 8 eV, the mean ε₂ of the transitions between bands has a local peak of 36 at 3.1 eV. For light polarised across c, the ε₂ of the transitions between bands is already over 1 at 0.3 eV, the lowest energy that is looked at, so no onset is given. A clear window, in which it stays under 1 just above the plasmon, is looked for only where the plasmon lies under 5 eV.", "Between 0.5 and 5 eV, a small sphere of it in water absorbs with its most prominent peak at 0.71 eV, where its cross-section for each volume is 3.8 μm² per μm³ and ε is −5.2 + 19i for the polarisation that absorbs most. By 5 eV that cross-section has risen further, to 57. The sphere's plasmon needs ε₁ near −3.5 and a small ε₂.", "From 3.02 eV to 3.14 eV, ε₁ is negative for one polarisation and positive for another, and that is the widest of several such stretches. But to count as hyperbolic it has to be larger in size than ε₂ in both, and no such range is 0.05 eV wide. Within that stretch it comes nearest at 3.10 eV, where ε is −4.2 + 33i across c and 4.7 + 43i along c."]}, "run_times": {"this_property": ["r²SCAN single point with independent-particle optics (12 atoms, 324 k-points, 162-point k-mesh for the optics, 219 bands, k·p interpolation between the k-points): 5.4 min on 4 vCPUs (AMD EPYC)."]}}